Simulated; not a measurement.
{"title": "CHF₃ breaking its C–F bond, on bare WC(0001), ending in W", "sort": "an etchant's dissociation", "process": "chemical etching, by neutral molecules or atoms in a vacuum, with no ions, light or solvent", "equation": "the surface + CHF₃(g) → CHF₂ (on 3 W) + F (on 3 W)", "notation": "A star marks an atom that is bound to the rest of the solid, a dot a dangling bond, and (g) one molecule or atom in the gas.", "surface": "bare WC(0001), ending in W.", "molecules": ["CHF₃, trifluoromethane"], "series": [{"series": "A molecule breaks one of its bonds on a bare surface (the surface: bare WC(0001), ending in W)", "what_changes": "the etchant", "here": "CHF₃"}, {"series": "A molecule breaks one of its bonds on a bare surface (the etchant: CHF₃)", "what_changes": "the surface and its site", "here": "bare WC(0001), ending in W"}], "method": {"slab": "The slab was cut from the bulk crystal, with 7 atomic layers, and W outermost on both sides. The lowest 3 are held at the bulk's places. For this record DFT relaxed all but the 36 held atoms of the slab's 84 (W₄₈C₃₆), in a periodic cell of 10.07 by 10.07 Å at 120° (0.88 nm²) that is 25 Å high.", "dft": "Plane-wave PAW DFT, with a cutoff of 570 eV (around which the plane waves fade out), a 3×3 mesh of k-points centred on Γ, Gaussian smearing of 0.2 eV and a dipole correction. Each gas is one molecule in a box, at the same cutoff. Structures were converged on r²SCAN+rVV10's own forces, to 0.03 eV/Å unless a doubt says otherwise, by our optimiser, in which a learned potential only chooses the next point. Each energy is then a single point with a search for lower electronic states, magnetic ones included. The values in rev-vdW-DF2 and RPBE are such single points on r²SCAN+rVV10's structures, and not those methods' own minima or saddles. RPBE has no dispersion term, so can put a state that dispersion binds, as it does a large adsorbed molecule, far too high.", "search": "Paths were searched with the potential PET-MAD (PET-MAD-S 1.6, learned from r²SCAN without spin), with D3(BJ) added. From 2 choices of reacting atoms it relaxed 97 poses with the bonds half made, tried to climb from 17 of them to saddles, and drove the bonds from 10 other starts, and found 14 paths, repeats included. The choices were of these sorts: with only F drawn to W; with F drawn to W and C to W. One of the lowest paths was then tried in DFT. Each saddle has a negative curvature in DFT, and was followed down on both sides. A lower path, or another reaction altogether, may exist. Any barrier between the gas and the path's start wasn't searched for in DFT. Beside those counts, a second search from 37 new starts, with another learned potential, offered DFT no further path. The lowest product was sought from poses of the whole gas, and then by 398 relaxations in another learned potential, with the fragments set down at random sites or as in like cases' products. DFT relaxed 4 of the forms that those searches gave. The times that are listed leave out those searches' runs on the potentials.", "zero_point_terms": "They are harmonic, from the vibrations of 12 atoms at and around the reacting bonds, with all the others held.", "warnings": "The optimiser's points go through the program's interface for dynamics, which can warn of a trajectory's energy whenever the search jumps to an unrelated structure. A real change of electronic state at a given structure shows against its single point, and is then listed as a doubt."}, "known_errors": ["This sort of step hasn't been checked against measurements. Where 17 saddles from the same search were set against experiments, mostly for small molecules on silicon and metals, r²SCAN+rVV10's energy from the gas was off by 0.38 eV on average (70% of their mean size), and too low in 16. In a related check of 14 measured bonds of H, O, Cl and I atoms to metals, r²SCAN+rVV10 overbound by a mean 12% (28% in the four with a halogen), where RPBE erred by 5%.", "In a random 44 steps with a whole barrier, a harder search from another seed moved that by a mean 0.04 eV (3%), and lowered no highest saddle by over 0.05 eV, but in two it found only a barrier 0.3 or 0.5 eV (5 or 48%) higher. Of eight with a partial or stray path, it lowered one by 1.05 eV (75% of those barriers' mean). Of 11 with no barrier, it gave a saddle in one. ", "Energies are electronic ones, extrapolated to no smearing, with no zero-point, thermal or entropy terms and no spin–orbit coupling. They hold for this slab and coverage, and the slab's size wasn't varied for this case."], "reacting_bonds": {"mechanism_searched": "One C–F bond parts. The halves were drawn towards open atoms of the surface, but are free to end anywhere, or to part further.", "site_and_mechanism": "with F drawn to W and C to W", "bonds_to_break": ["F87–C85"], "pairs_that_the_search_drew_together": ["W73–F87", "W74–C85"]}, "outcome": "One saddle was found on the path.", "values": [{"quantity": "barrier", "definition": "The energy of the saddle less that of the path's start.", "eV": {"r²SCAN+rVV10": 1.28, "rev-vdW-DF2": 1.15, "RPBE": 1.33}, "agreement": "The slab's 2 methods with dispersion span 0.13 eV, or 10% of r²SCAN+rVV10's value.", "zero_point_term_to_add_eV": {"r²SCAN+rVV10": -0.1}}, {"quantity": "saddle's energy from the gas", "definition": "The energy of the saddle less that of the reactants apart. It's negative where the saddle lies below the gas's level.", "eV": {"r²SCAN+rVV10": 1.01, "rev-vdW-DF2": 0.99, "RPBE": 1.56}, "agreement": "The slab's 2 methods with dispersion agree on the sign, and span 0.02 eV, or 2% of r²SCAN+rVV10's value. RPBE, without dispersion, has the same sign as r²SCAN+rVV10.", "zero_point_term_to_add_eV": {"r²SCAN+rVV10": -0.08}}, {"quantity": "reverse barrier", "definition": "The energy of the saddle less that of the path's end.", "eV": {"r²SCAN+rVV10": 3.05, "rev-vdW-DF2": 2.67, "RPBE": 2.16}, "agreement": "The slab's 2 methods with dispersion span 0.38 eV, or 12% of r²SCAN+rVV10's value.", "zero_point_term_to_add_eV": {"r²SCAN+rVV10": 0.02}}, {"quantity": "largest rise", "definition": "Each method's own largest rise from one state to a later one, between the reactants and the products, among the states that it calculated. In r²SCAN+rVV10 it's from the path's start to the saddle.", "eV": {"r²SCAN+rVV10": 1.28, "rev-vdW-DF2": 1.15, "RPBE": 1.56}, "agreement": "The slab's 2 methods with dispersion span 0.13 eV, or 10% of r²SCAN+rVV10's value.", "zero_point_term_to_add_eV": {"r²SCAN+rVV10": -0.1}}, {"quantity": "adsorption energy", "definition": "The energy of the path's start less that of the reactants apart. It's negative where the gas binds, before it reacts. Only places near the reacting sites were searched.", "eV": {"r²SCAN+rVV10": -0.27, "rev-vdW-DF2": -0.16, "RPBE": 0.23}, "agreement": "The slab's 2 methods with dispersion agree on the sign, and span 0.11 eV, or 41% of r²SCAN+rVV10's value. RPBE, without dispersion, has the opposite sign to r²SCAN+rVV10.", "zero_point_term_to_add_eV": {"r²SCAN+rVV10": 0.01}}, {"quantity": "reaction energy", "definition": "The energy of the path's end less that of the reactants apart. It's negative where the step releases energy. The product is the minimum in which this path ends, and may not be the lowest.", "eV": {"r²SCAN+rVV10": -2.03, "rev-vdW-DF2": -1.68, "RPBE": -0.6}, "agreement": "The slab's 2 methods with dispersion agree on the sign, and span 0.35 eV, or 17% of r²SCAN+rVV10's value. RPBE, without dispersion, has the same sign as r²SCAN+rVV10.", "zero_point_term_to_add_eV": {"r²SCAN+rVV10": -0.11}}], "rate_constants": {"about": "log₁₀ of rates in s⁻¹ over one saddle at one site, by harmonic transition-state theory. Each takes its method's energies, and r²SCAN+rVV10's quantum vibrations of the atoms that the zero-point terms cover, with those under 50 cm⁻¹ raised to that. The spread is that of the methods with dispersion. It isn't the whole error, since tunnelling, other paths, anharmonic motion and the other atoms' entropy are left out. None is given where a barrier is too low for the theory, or from a molecule that the method binds by under 3kT. They haven't been checked against measurements, and aren't rates of growth or etching.", "tables": [{"of": "From the gas over the saddle. It's for a free site and an ideal gas at 1 Torr, and holds while adsorbed molecules mostly desorb again. None is given where they would mostly fill the site.", "rates": [{"celsius": 25, "log10_per_second": {"r²SCAN+rVV10": -14.1, "rev-vdW-DF2": -13.7, "RPBE": -23.3}, "spread_in_decades": 0.4}, {"celsius": 250, "log10_per_second": {"r²SCAN+rVV10": -6.7, "rev-vdW-DF2": -6.5, "RPBE": -12.0}, "spread_in_decades": 0.2}, {"celsius": 600, "log10_per_second": {"r²SCAN+rVV10": -2.5, "rev-vdW-DF2": -2.4, "RPBE": -5.7}, "spread_in_decades": 0.1}]}, {"of": "From the path's start over the saddle. The molecule can desorb instead, so this doesn't rank gases by how readily they react.", "rates": [{"celsius": 25, "log10_per_second": {"r²SCAN+rVV10": -7.7, "rev-vdW-DF2": -5.4, "RPBE": null}, "spread_in_decades": 2.3}, {"celsius": 250, "log10_per_second": {"r²SCAN+rVV10": 1.3, "rev-vdW-DF2": 2.5, "RPBE": null}, "spread_in_decades": 1.2}, {"celsius": 600, "log10_per_second": {"r²SCAN+rVV10": 6.1, "rev-vdW-DF2": null, "RPBE": null}}]}, {"of": "Backwards from the path's end over the saddle.", "rates": [{"celsius": 25, "log10_per_second": {"r²SCAN+rVV10": -37.6, "rev-vdW-DF2": -31.2, "RPBE": -22.6}, "spread_in_decades": 6.4}, {"celsius": 250, "log10_per_second": {"r²SCAN+rVV10": -14.9, "rev-vdW-DF2": -11.3, "RPBE": -6.4}, "spread_in_decades": 3.6}, {"celsius": 600, "log10_per_second": {"r²SCAN+rVV10": -2.9, "rev-vdW-DF2": -0.7, "RPBE": 2.2}, "spread_in_decades": 2.2}]}]}, "notes": ["A separate search over sites and conformers found no product of this equation alone that lies more than 0.05 eV below this path's."], "states": {"about": "All of these are r²SCAN+rVV10's, unless a key names another method. An atom's number is its place in the cell, and a bonded neighbour is any atom within about 1.3 times the sum of the covalent radii, which at a saddle can be a mere contact. Energies count from the surface before the step, with any arriving gas far away. An imaginary wavenumber is from DFT's curvature along a direction that the optimiser's model gave, so its size is a lower limit. Stiff vibrations are the harmonic ones above 1300 cm⁻¹, of the atoms around the reacting bonds alone. Atoms' moments are Hirshfeld's. Where a molecule has no bound empty level, its LUMO is a state of its box. A d band's centre is taken from 10 eV below the Fermi level to 5 eV above. The dipole is the whole cell's, and is positive where its positive end is on top.", "in_order": [{"state": "the surface before the step", "is": "a minimum", "bonded_neighbours_Å": {"W73": "C71 2.16, C61 2.16, C70 2.16", "W74": "C63 2.16, C71 2.16, C62 2.16"}, "bader_charges_e": {"W73": 0.72, "W74": 0.72}, "work_function_eV": 5.17, "d_band_centres_from_the_fermi_level_eV": {"W73": -0.37, "W74": -0.37}, "dipole_e_Å": -0.01}, {"state": "the arriving gas", "is": "a molecule of CHF₃", "lengths_Å": {"F87–C85": 1.34}, "stiff_vibrations_per_cm": [1378, 1383, 3103], "bonded_neighbours_Å": {"C85": "H86 1.09, F88 1.34, F87 1.34, F89 1.34", "F87": "C85 1.34"}, "bader_charges_e": {"C85": 1.93, "F87": -0.67}, "homo_lumo_gap_eV": {"r²SCAN+rVV10": 9.86}}, {"state": "the path's start", "is": "a minimum", "energy_eV": -0.27, "lengths_Å": {"F87–C85": 1.37, "W73–F87": 3.93, "W74–C85": 3.61}, "stiff_vibrations_per_cm": [1347, 1371, 3095], "bonded_neighbours_Å": {"W73": "C70 2.15, C71 2.16, C61 2.16", "W74": "C63 2.16, C62 2.17, C71 2.17", "C85": "H86 1.09, F88 1.33, F89 1.33, F87 1.37", "F87": "C85 1.37"}, "bader_charges_e": {"W73": 0.73, "W74": 0.82, "C85": 1.89, "F87": -0.7, "sum over the atoms from the gas": -0.06}, "work_function_eV": 5.03, "dipole_e_Å": 0.05}, {"state": "the saddle", "is": "a saddle", "energy_eV": 1.01, "lengths_Å": {"F87–C85": 1.84, "W73–F87": 2.41, "W74–C85": 3.64}, "imaginary_wavenumber_per_cm": 561, "stiff_vibrations_per_cm": [1394, 3142], "bonded_neighbours_Å": {"W73": "C70 2.15, C61 2.16, C71 2.17, F87 2.41", "W74": "C63 2.15, C62 2.16, C71 2.18, F87 2.29", "C85": "H86 1.09, F89 1.29, F88 1.30", "F87": "W74 2.29, W73 2.41"}, "bader_charges_e": {"W73": 0.86, "W74": 0.88, "C85": 1.57, "F87": -0.69, "sum over the atoms from the gas": -0.29}, "moments_muB": {"cell": 0.76, "W73": 0.08, "W74": 0.07, "C85": 0.22, "F87": 0.02}, "work_function_eV": 4.18, "dipole_e_Å": 0.46}, {"state": "the path's end", "is": "a minimum", "energy_eV": -2.03, "lengths_Å": {"F87–C85": 2.97, "W73–F87": 2.2, "W74–C85": 2.27}, "stiff_vibrations_per_cm": [1631, 2236], "bonded_neighbours_Å": {"W73": "C70 2.13, C61 2.15, C71 2.18, F87 2.20", "W74": "C63 2.15, C62 2.16, C71 2.21, C85 2.27, F87 2.21", "C85": "H86 1.17, F88 1.35, F89 1.52, W74 2.27, W81 2.33", "F87": "W83 2.20, W73 2.20, W74 2.21"}, "bader_charges_e": {"W73": 0.95, "W74": 1.15, "C85": 0.56, "F87": -0.73, "sum over the atoms from the gas": -1.46}, "work_function_eV": 4.8, "dipole_e_Å": 0.16, "other_bonds_since_the_reactants": "W74–F87, W77–F89, W81–C85, W81–H86 and W83–F87 formed"}]}, "structures": {"about": "Positions in Å of the reacting groups and the atoms that hold them, with the vacuum along +z. The minima and saddles are r²SCAN+rVV10's. The slab is periodic in its plane, so two bonded atoms may be printed a cell apart.", "the path's start": "C61 -0.84 4.36 13.10; C62 -0.84 7.27 13.11; C63 -3.35 8.72 13.11; C70 -3.36 2.91 13.10; C71 -3.35 5.82 13.11; W73 -2.52 4.36 14.46; W74 -2.52 7.27 14.48; W77 0.00 5.81 14.46; W81 0.00 8.72 14.45; W83 -5.04 5.81 14.46; C85 -1.44 7.41 17.92; H86 -0.86 8.24 17.51; F87 -2.55 7.21 17.16; F88 -1.85 7.65 19.16; F89 -0.74 6.28 17.91", "the saddle": "C61 -0.84 4.36 13.11; C62 -0.84 7.27 13.11; C63 -3.35 8.71 13.11; C70 -3.35 2.91 13.11; C71 -3.36 5.81 13.12; W73 -2.51 4.35 14.48; W74 -2.51 7.28 14.48; W77 0.03 5.81 14.44; W81 0.00 8.72 14.46; W83 -5.07 5.81 14.46; C85 -2.08 6.11 17.90; H86 -1.27 6.77 17.60; F87 -2.92 5.91 16.26; F88 -3.04 6.61 18.62; F89 -1.79 4.90 18.22", "the path's end": "C61 -0.84 4.36 13.12; C62 -0.84 7.26 13.14; C63 -3.36 8.74 13.11; C70 -3.35 2.91 13.11; C71 -3.36 5.80 13.12; W73 -2.50 4.32 14.47; W74 -2.52 7.32 14.49; W77 0.05 5.76 14.51; W81 0.01 8.75 14.47; W83 -5.06 5.81 14.47; C85 -1.09 7.66 16.22; H86 -0.14 8.33 16.38; F87 -3.36 5.79 15.86; F88 -1.82 7.93 17.32; F89 -0.44 6.35 16.62"}, "run_times": ["search for the step's paths with the learned potential PET-MAD and D3(BJ) (89 atoms): 2,665 s on 16 vCPUs (AMD EPYC).", "starts for a second search with the learned potential PET-MAD and D3(BJ) (89 atoms): 227 s on 8 vCPUs (Intel Xeon).", "searches for saddles and their ends with a learned potential, and not DFT (89 atoms): 90 s on one shared H100.", "r²SCAN+rVV10 relaxation, with the learned potential PET-MAD choosing the steps, 7 runs (84 to 89 atoms): 114 to 357 s each on 16 vCPUs (AMD EPYC 9755, AMD EPYC 9R45, Intel Xeon, Intel Xeon 6975P-C).", "r²SCAN+rVV10 single point, with a search for lower electronic states, 13 runs (84 to 89 atoms): 450 to 1,504 s each on 16 vCPUs (AMD EPYC, AMD EPYC 9755, Intel Xeon).", "r²SCAN+rVV10 relaxation of a molecule in the DFT code, with the learned potential PET-MAD choosing the steps (5 atoms): 20 s on 8 vCPUs (AMD EPYC).", "r²SCAN+rVV10 single point of a molecule in the DFT code, with a search for lower electronic states (5 atoms): 22 s on 8 vCPUs (AMD EPYC).", "r²SCAN+rVV10 search for saddles and their ends in the DFT code, with the learned potential PET-MAD choosing the steps, 2 runs (89 atoms): 17,892 to 31,959 s each on 16 vCPUs (Intel Xeon).", "rev-vdW-DF2 single point of a molecule in the DFT code, with a search for lower electronic states (5 atoms): 11 s on 8 vCPUs (AMD EPYC).", "RPBE single point of a molecule in the DFT code, with a search for lower electronic states (5 atoms): 7 s on 8 vCPUs (AMD EPYC).", "rev-vdW-DF2 single point, with a search for lower electronic states (84 atoms): 253 s on 16 vCPUs (AMD EPYC 9R45).", "RPBE single point, with a search for lower electronic states (84 atoms): 250 s on 16 vCPUs (AMD EPYC).", "rev-vdW-DF2 single points on 3 structures in the DFT code, with a search for lower electronic states (89 atoms): 740 s on 16 vCPUs (AMD EPYC).", "RPBE single points on 3 structures in the DFT code, with a search for lower electronic states (89 atoms): 996 s on 16 vCPUs (Intel Xeon).", "r²SCAN+rVV10 force constants by finite differences in the DFT code, 4 runs (84 to 89 atoms): 739 to 4,691 s each on 16 vCPUs (AMD EPYC, Intel Xeon).", "r²SCAN+rVV10 force constants by finite differences in the DFT code (5 atoms): 59 s on 8 vCPUs (AMD EPYC)."]}